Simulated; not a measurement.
{"formula": "CaLa2Rh4Sb3", "space_group": "P-4m2", "property": "electric field gradients and quadrupole couplings", "method": {"name": "r²SCAN", "program": "dft", "known_error": "In our tests on 74 crystals, none a known magnet or with a U, 83 quadrupole couplings lay typically 10% from the measured ones, but small ones can be far off, and in four salts with nearly degenerate d orbitals Fe's Mössbauer splittings were mostly 1.6 to 3 times too large."}, "notes": ["The gradients are for atoms at rest. Vzz is the tensor's principal value of largest size. A coupling is the size of eQVzz/h, for the isotope's tabulated quadrupole moment Q (Stone, IAEA, INDC(NDS)-0833, 2021). A site's number counts its element's sites in the structure's order.", "Spin–orbit coupling is left out, which can move the gradients at and beside Sb. In our tests it moved some heavy elements' by next to nothing, and Bi's in Bi₂Se₃ by over half.", "The gradients are those of the magnetic state, whose order, uneven filling of the orbitals or slight distortion can give a site a gradient or an asymmetry that the structure's symmetry forbids. Where it makes a site's atoms differ, the largest is given. An NQR line leaves out the hyperfine field of that order, which would split it."], "caution": "Some of these results are doubtful; see the notes after them.", "structure": {"cell": {"a": 4.43, "c": 11.274}, "sites": [["Ca", "1a", 0, 0, 0], ["La", "2g", 0, 0.5, 0.2628], ["Rh", "1c", 0.5, 0.5, 0.5], ["Rh", "1d", 0, 0, 0.5], ["Rh", "2g", 0, 0.5, 0.8534], ["Sb", "1b", 0.5, 0.5, 0], ["Sb", "2g", 0, 0.5, 0.6269]], "relaxed_in": "r²SCAN", "starting_structure": "a calculated one from the Alexandria database"}, "values": {"sites": {"Ca": {"Vzz_1e21_V_per_m2": 3.48, "asymmetry": 0.0, "isotope": "43Ca", "quadrupole_coupling_size_MHz": 3.43, "highest_NQR_line_MHz": 0.736}, "La": {"Vzz_1e21_V_per_m2": 6.01, "asymmetry": 0.6, "isotope": "139La", "quadrupole_coupling_size_MHz": 29.9, "highest_NQR_line_MHz": 6.17}, "Rh1": {"Vzz_1e21_V_per_m2": -3.65, "asymmetry": 0.0}, "Rh2": {"Vzz_1e21_V_per_m2": -2.61, "asymmetry": 0.0}, "Rh3": {"Vzz_1e21_V_per_m2": 16.3, "asymmetry": 0.38}, "Sb1": {"Vzz_1e21_V_per_m2": 12.3, "asymmetry": 0.0, "Vzz_axis": "along c", "isotope": "121Sb", "quadrupole_coupling_size_MHz": 161, "highest_NQR_line_MHz": 48.4}, "Sb2": {"Vzz_1e21_V_per_m2": -5.44, "asymmetry": 0.42, "Vzz_axis": "along c (towards a neighbouring Rh)", "isotope": "121Sb", "quadrupole_coupling_size_MHz": 71.4, "highest_NQR_line_MHz": 20.7}}}, "ground_state": {"method": "r²SCAN", "program": "dft", "energy_above_hull_meV_per_atom": 38, "magnetic_order": "ferromagnetic", "kind_of_order_is_decided_in_this_method": false}, "notes_on_the_results": {"notes": ["By Löwdin's projections, Sb1's p orbital along the axis of Vzz holds 1.17 electrons, and the two across it 1.28 each on average; Sb2's p orbital along the axis of Vzz holds 1.15 electrons, and the two across it 1.14 each on average. These counts move charge from anions to cations, so they compare only between sites with like neighbours, and to about 0.03 electron. In our tests an imbalance of under 0.2 electron followed the gradient poorly.", "At Ca, La, Rh1, Rh2 and Rh3, a coarser mesh of k-points may change the gradient by up to a quarter, or by 0.04 × 10²¹ V/m² where it is small.", "The remaining notes are on the crystal's structure and ground state.", "The magnetic order is undecided, since the lowest states are too close to rank with confidence. DFT often gives a metal weak moments that the real one lacks, so this one's may not be real."]}, "run_times": {"this_property": ["r²SCAN single point with electric field gradients, 2 runs (10 atoms, spin-polarised): 87 s (784 k-points) and 2.5 min (1,690 k-points) on 16 vCPUs (AMD EPYC).", "r²SCAN single point (10 atoms, 512 k-points, spin-polarised): 68 s on 16 vCPUs (AMD EPYC).", "Together these used 82 vCPU-minutes."]}}